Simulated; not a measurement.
{"property": "binding of a point defect to a dislocation", "host": "AlP", "host_structure": "zinc-blende", "dislocation": "30° Shockley partial", "burgers_vector": "1/6⟨112⟩, 2.24 Å long", "line": "⟨110⟩", "glide_plane": "{111}", "core": "Al core", "form": "glide set, with its core atoms paired along the line", "defect": "Al in place of P", "series": ["Substitutes for P, and its vacancy, at the 30° Shockley partial (Al core) in AlP, by defect", "Al in place of P at the dislocations of AlP, by dislocation"], "definition": "The defect's energy in the perfect crystal less that at its best place found at the core, each over the same cell without it, so that a positive value means attraction. The defect is defined by the atoms added and removed, and may take any shape. The main value has the Fermi level 55% of the way up each method's own gap, which is about as near to the middle as the clean cores stay neutral in HSE06, and on each side the charge that HSE06 makes stable there, among those found. The cores' own bands keep their filling.", "cell": "A periodic cell of 576 atoms, 15.5 Å long along the line, has two straight dislocations of opposite sign, joined by a ribbon of intrinsic stacking fault. Each lies 19 Å from the nearest other, and the cell was strained to cancel its mean stress, except along the line. The two cores are chemically unlike, and can carry opposite charges, which shifts each one's electrostatic potential. One dislocation takes the defect.", "method": "Plane-wave PAW DFT in our DFT code, at 0 K, with no vibrations or spin–orbit coupling. Every run has a cutoff of 330 eV (the middle of its fade, and below the program's default for many elements) and Gaussian smearing of 0.01 eV. r²SCAN relaxed the structures, at its own lattice. The values in HSE06 and a dielectric-dependent r²SCAN hybrid (13.6% exact exchange, which is 1/ε∞ in r²SCAN) are single points on those. Each supercell's energy follows our DFT code's search for lower electronic states, magnetic ones included. The reference is a perfect supercell of 576 atoms with the same length along the line. Forces are under 0.02 eV/Å, at the k-point (¼, ¼, ¼). Charged cells have Kumagai and Oba's correction, with r²SCAN's static permittivity (a mean of 9.5), and the two cells are aligned by the potential at the atoms farthest from the cores. A charge counts only where our own test finds its carriers bound to the defect, and not spread through the cell or along a core. A carrier that only a hybrid's own relaxation would trap is missed.", "search": "At the core the learned potential PET-MAD made 68 relaxations, from unlike sites and from random leaps. At each charge of the main search another learned potential relaxed 48 starts. DFT relaxed 37 structures: the lowest of those and some sites picked for their strain or bonding, and at other charges its own lowest and some with a bond opened, and some for their likeness to the crystal's best. The perfect crystal was searched likewise, with 24 in DFT.", "known_errors": "This kind of calculation missed its small check against measurements. In Si, r²SCAN binds neutral O 44% and neutral B 90% more strongly than measured, and neutral Au 53% more weakly, though measurements average over sites. A weaker check of sites, mostly against images of nitride alloys, passed with 9 of 10: in eight cases in GaN, AlN and diamond (four from one experiment) r²SCAN puts the solute on the observed side of the core, as its size alone would, and in GaN it picks the dislocation that gathers more Al, but not the one that gathers more Mg. Binding energies in other hosts, and the charge levels, are unchecked. In 15 repeats, a cell with 1.8 times the atoms changed r²SCAN's binding by 0.025 eV (3%) on average, and by up to 0.08 eV (20%) for a charged dopant in GaAs. In 5, a longer line changed it by 0.016 eV (1%) on average. In 29 random cases, two searches from different seeds, one twice as wide and neither with exchanges of atoms, gave main values within 0.05 eV in 25. For a vacancy and an interstitial in SiC they differed by 0.6 and 0.7 eV (19 and 66%). In 6 cases the energy at some charge differed by over 0.1 eV, so the other charges and the levels are less sure. On 67 bindings in 14 semiconductors, r²SCAN in VASP differed by 0.024 eV (2%) on average, and at most by 0.18 eV (43%), for Cu in InP. That leaves out five in which VASP ended in another spin state, and those in which it gave no value. In 58 tests of r²SCAN, PBEsol and RPBE on small cells, these settings gave forces within 0.5% of those at 600 eV with the default cores.", "doubts": ["Some of these results are doubtful; see the notes after them."], "charge": {"at_the_core": 0, "in_the_perfect_crystal": 0}, "binding_energy_eV": {"r²SCAN": 1.55, "HSE06": 1.6, "dielectric-dependent r²SCAN hybrid": 1.56}, "agreement": "All find attraction. They span 0.05 eV, or 3% of their mean size.", "by_charge": {"+3": {"r²SCAN at the core": "5 Al at 2.44–2.96 Å, 1.0 μB, but not stable while the clean core is neutral, so the core itself may hold these carriers", "r²SCAN in the perfect crystal": "3 P + 3 Al at 2.53–2.76 Å, 1.0 μB"}, "+2": {"r²SCAN at the core": "5 Al at 2.41–2.85 Å, 0.0 μB, but not stable while the clean core is neutral, so the core itself may hold these carriers", "r²SCAN in the perfect crystal": "4 Al at 2.62–3.16 Å, 2.0 μB"}, "+1": {"r²SCAN at the core": "5 Al at 2.41–2.88 Å, 1.0 μB, but not stable while the clean core is neutral, so the core itself may hold these carriers", "r²SCAN in the perfect crystal": "4 Al at 2.63 Å, 3.0 μB"}, "0": {"r²SCAN at the core": "5 Al at 2.41–2.90 Å, 0.0 μB", "r²SCAN in the perfect crystal": "4 Al at 2.55 Å, 2.0 μB", "binding_eV": {"r²SCAN": 1.55, "HSE06": 1.6}}, "−1": {"r²SCAN at the core": "4 Al at 2.51–2.56 Å, 1.0 μB, but not stable while the clean core is neutral, so the core itself may hold these carriers", "r²SCAN in the perfect crystal": "4 Al at 2.46–2.50 Å, 1.0 μB"}, "−2": {"r²SCAN at the core": "4 Al at 2.42–2.47 Å, 0.0 μB, but not stable while the clean core is neutral, so the core itself may hold these carriers", "r²SCAN in the perfect crystal": "4 Al at 2.43 Å, 0.0 μB"}}, "charge_levels": {"about": "Transitions between the charges that count, in eV above the perfect crystal's valence edge, so with no shallow, hydrogen-like ones. HSE06 has only the charges that r²SCAN makes stable, or nearly so, in or near its gap, at the core or in the crystal. The core's are given only within the window in which the clean core stays neutral, as judged by the clean array's bands and by opening a bond to trap two carriers. Here it's narrowed by a deeper trap, which separate runs found by relaxing a guest's charged form without the guest.", "r²SCAN": {"crystal's_gap": 1.92, "in_the_perfect_crystal": {"+3/+1": 0.08, "+1/0": 0.85, "0/−1": 1.35, "−1/−2": 1.88}, "window": [1.04, 1.85], "at_the_core": "none found", "binding_eV_with_the_Fermi_level_at_the_window's_ends": [1.55, 1.04]}, "HSE06": {"crystal's_gap": 2.28, "in_the_perfect_crystal": {"+3/+1": 0.36, "+1/0": 1.14, "0/−1": 1.6, "−1/−2": 2.11}, "window": [1.26, 2.28], "at_the_core": "none found", "binding_eV_with_the_Fermi_level_at_the_window's_ends": [1.6, 0.74]}}, "by_place": {"about": "r²SCAN's binding at each unlike place that it relaxed, with the charge 0 there and in the perfect crystal.", "columns": ["x from the core's middle (Å)", "y", "the clean site's volume (% over the crystal's)", "nearest atoms", "binding (eV)"], "rows": [[2.0, -0.5, -0.1, "5 Al at 2.41–2.90 Å, with 0 μB, for 2 in the crystal", 1.55], [-1.8, -0.5, -1.2, "5 Al at 2.40–2.86 Å, with 0 μB, for 2 in the crystal", 1.41], [2.0, -0.5, 8.0, "4 Al at 2.51–2.60 Å, with 0 μB, for 2 in the crystal", 1.01], [-0.4, -2.9, 4.2, "4 Al + 1 P at 2.51–2.97 Å, with 0 μB, for 2 in the crystal", 0.81], [-1.8, -0.4, 7.1, "4 Al at 2.48–2.62 Å, with 0 μB, for 2 in the crystal", 0.76], [8.5, -10.0, 0.0, "4 Al at 2.52–2.58 Å", 0.03, "between the dislocations"], [-1.0, 6.0, -2.1, "4 Al at 2.46–3.01 Å, with 0 μB, for 2 in the crystal", -0.09]]}, "structures_in_r²SCAN": {"about": "Of the main states. Atoms are given in Å from the guest, with z along the line, and at the core y normal to {111}. The crystal's nearest neighbours are 2.37 Å apart. A Löwdin charge depends on its basis, and suits only a comparison of the two places.", "clean_core": {"period_ang": 7.75, "in_7.75_ang_of_line": {"rings_of_3_4_5_or_7_atoms": {"5": 3}, "atoms_without_their_four_usual_neighbours": {"Al bonded to 1 Al and 3 P": 2}}, "shortest_and_longest_bonds_ang": {"Al–P": [2.32, 2.46], "Al–Al": [2.59, 2.59]}, "least_and_greatest_bond_angle_deg": [87, 127]}, "at_the_core": {"ang_from_the_core's_middle": 2.1, "side": "away from the extra half-plane (stretched)", "clean_site's_Voronoi_volume_percent_over_the_crystal's": -0.1, "clean_site's_neighbours": {"Al": 4}, "electron's_potential_energy_at_the_clean_site_over_the_far_atoms'_eV": 0.3, "nearest_atoms": "5 Al at 2.41–2.90 Å", "ang_off_its_site": 0.49, "host_atoms_that_moved_over_0.3_bonds": 0, "Lowdin_charge_e": -0.36, "moment_added_to_the_cell_muB": 0.0, "atoms": ["Al 0.00 0.00 0.00", "Al -1.94 1.17 0.81", "Al 1.44 0.93 -1.76", "Al -0.25 -2.45 -0.09", "Al 0.97 1.01 2.27", "Al -1.61 0.99 -2.20", "P 0.10 0.07 -3.59", "P 0.93 -3.11 1.92", "P 1.46 3.29 -1.34", "P 0.98 -3.20 -1.98", "P 3.24 0.10 2.19", "P 3.57 0.02 -1.71", "P -2.53 -3.14 -0.38", "P -1.91 3.48 0.91", "P -3.94 0.08 1.27", "Al 0.35 4.09 0.64", "P -0.04 0.12 4.25"]}, "in_the_perfect_crystal": {"nearest_atoms": "4 Al at 2.55 Å", "ang_off_its_site": 0.0, "host_atoms_that_moved_over_0.3_bonds": 0, "Lowdin_charge_e": -0.16, "moment_added_to_the_cell_muB": 2.0, "guest's_Hirshfeld_moment_muB": 0.59, "relaxation_volume_from_the_cell's_pressure_ang3": 12.0, "atoms": ["Al 0.00 0.00 0.00", "Al 2.44 0.74 0.00", "Al -1.27 0.90 -2.01", "Al -1.28 0.90 2.01", "Al 0.11 -2.55 0.00", "P 2.24 3.13 0.00", "P -0.02 0.01 -3.85", "P -2.21 -3.16 0.00", "P -0.02 0.01 3.85", "P 1.16 -3.22 -1.98", "P -1.15 3.24 1.96", "P -3.44 0.00 -1.96", "P 3.43 -0.02 1.99", "P -1.15 3.25 -1.96", "P 3.43 -0.02 -1.99", "P 1.16 -3.23 1.99", "P -3.45 0.00 1.96"]}}, "notes_on_the_results": {"doubts": ["In HSE06 the clean cell would itself take up charge at that Fermi level, so the neutral line isn't the true reference there."]}, "run_times": ["r²SCAN relaxation of the host alone in the dipole's cell, with a search for lower electronic states, in our DFT code (576 atoms): 26 s on one H100.", "a search of a defect's sites and shapes, with the learned potential PET-MAD, 2 runs (576 atoms): 290 to 447 s each on 16 vCPUs (AMD EPYC 9755).", "r²SCAN relaxation of the defect in the dipole's cell, with a search for lower electronic states, in our DFT code, 37 runs (576 atoms): 27 to 238 s each on one H100.", "relaxations with a learned potential, and not DFT, 12 runs (576 atoms): 3 to 12 s each on one shared H100.", "r²SCAN relaxation of the host after the guest has left, in the dipole's cell, with a search for lower electronic states, in our DFT code, 4 runs (576 atoms): 27 to 42 s each on one H100.", "HSE06 single point of the defect in the dipole's cell, with a search for lower electronic states, in our DFT code, 6 runs (576 atoms): 45 to 49 s each on one H100.", "HSE06 single point of the host alone in the dipole's cell, with a search for lower electronic states, in our DFT code (576 atoms): 45 s on one H100.", "r²SCAN relaxation of carriers that the clean core traps, in the dipole's cell, with a search for lower electronic states, in our DFT code, 2 runs (576 atoms): 24 to 43 s each on one H100.", "HSE06 single point of carriers that the clean core traps, in the dipole's cell, with a search for lower electronic states, in our DFT code (576 atoms): 45 s on one H100.", "dielectric-dependent r²SCAN hybrid single point of the defect in the dipole's cell, with a search for lower electronic states, in our DFT code (576 atoms): 66 s on one H100.", "dielectric-dependent r²SCAN hybrid single point of the host alone in the dipole's cell, with a search for lower electronic states, in our DFT code (576 atoms): 65 s on one H100.", "r²SCAN relaxation of the host alone in the perfect supercell, with a search for lower electronic states, in our DFT code (576 atoms): 24 s on one H100.", "r²SCAN relaxation of the defect in the perfect supercell, with a search for lower electronic states, in our DFT code, 24 runs (576 atoms): 28 to 294 s each on one H100.", "HSE06 single point of the defect in the perfect supercell, with a search for lower electronic states, in our DFT code, 6 runs (576 atoms): 45 to 60 s each on one H100.", "HSE06 single point of the host alone in the perfect supercell, with a search for lower electronic states, in our DFT code (576 atoms): 44 s on one H100.", "dielectric-dependent r²SCAN hybrid single point of the defect in the perfect supercell, with a search for lower electronic states, in our DFT code (576 atoms): 72 s on one H100.", "dielectric-dependent r²SCAN hybrid single point of the host alone in the perfect supercell, with a search for lower electronic states, in our DFT code (576 atoms): 68 s on one H100."]}